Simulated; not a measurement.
{"formula": "SrScSn", "space_group": "Pnma", "property": "relaxed structure and formation energy", "method": {"name": "r²SCAN", "program": "dft", "known_error": "On alloys and other crystals with few anions or none in our tests, it missed measured formation enthalpies by 0.05 eV per atom and volumes by 1.5% on average. Its competing phases and elements may have used any of our builds. Put on one zero, their energies agreed within 0.13 meV per atom in nine of ten, but about one magnetic run in fifty ended in another state."}, "notes": ["A learned potential took the relaxation's first steps, and DFT finished it. No distortion of lower symmetry was looked for, except any that an order of spins or orbitals brings, so the crystal may be unstable against one.", "The values with spin–orbit coupling rest on a further run, with no atom moved and the spins started along c. All the others leave it out.", "The hull is built from a list of measured and predicted phases of these elements, in the same method. Most of those were relaxed by a learned potential and then loosely by DFT, which in a few left the potential's cell as it was.", "In our tests the cohesive energies of 22 transition metals missed by 0.4 eV per atom on average, and a compound carries its elements' errors in proportion.", "The states at the Fermi level are averaged over about 0.1 eV.", "Our list of phases has no other structure of this formula, so none was compared.", "r²SCAN puts grey tin, the reference for Sn, about 0.1 eV per atom too far below white tin, the metal (against the real difference in Mehl et al., arXiv:2010.07168). So a metal's formation energy can be about 0.1 eV too high for each Sn atom, as our fit to measured intermetallics also finds, with a wide scatter. That changes its energy above the hull only where elemental Sn is a competing phase.", "r²SCAN can give a metal moments that are too large, or that the real one lacks, and can choose the wrong order."], "values": {"formation_energy_eV_per_atom": -0.643, "energy_above_hull_meV_per_atom": 69, "cohesive_energy_eV_per_atom": 3.67, "band_gap_eV": 0.0, "states_at_fermi_level_per_eV_per_atom": 0.53, "unenhanced_sommerfeld_coefficient_mJ_per_K2_per_mol_of_atoms": 1.25, "density_g_per_cm3": 4.49, "volume_Å3_per_atom": 30.99, "magnetic_order": "ferromagnetic", "kind_of_order_is_decided_in_this_method": true, "net_moment_μB_per_formula_unit": 1.0, "formation_energy_with_spin_orbit_eV_per_atom": -0.645, "band_gap_with_spin_orbit_eV": 0.0, "states_at_fermi_level_with_spin_orbit_per_eV_per_atom": 0.53, "dimensions_of_bonding": 3, "is_polar": false, "nearest_neighbours_Å": {"Sc–Sn": 3.03, "Sr–Sn": 3.45}, "neighbours": {"Sr": "5 Sn (1 at 3.45, 2 at 3.47 and 2 at 3.50 Å), 6 Sc at 3.61 to 3.97 Å and 2 Sr at 4.02 Å", "Sc": "4 Sn (2 at 3.03, 1 at 3.04 and 1 at 3.20 Å), 2 Sc at 3.35 Å and 6 Sr at 3.61 to 3.97 Å", "Sn": "4 Sc (2 at 3.03, 1 at 3.04 and 1 at 3.20 Å) and 5 Sr (1 at 3.45, 2 at 3.47 and 2 at 3.50 Å)"}, "lowest_mixture_of_other_formulas": [{"formula": "Sr2Sn", "space_group": "Pnma", "share_of_atoms": 0.5, "formation_energy_eV_per_atom": -0.753, "structure_is_from": "the Materials Project"}, {"formula": "Sc5Sn3", "space_group": "P6_3/mcm", "share_of_atoms": 0.333, "formation_energy_eV_per_atom": -0.753, "structure_is_from": "the Materials Project"}, {"formula": "Sc3Sn", "space_group": "P6_3/mmc", "share_of_atoms": 0.167, "formation_energy_eV_per_atom": -0.509, "structure_is_from": "the Materials Project"}], "energy_above_that_mixture_meV_per_atom": 69}, "structure": {"cell": {"a": 8.429, "b": 4.793, "c": 9.206}, "sites": [["Sr", "4c", 0.0256, 0.25, 0.1736], ["Sc", "4c", 0.1257, 0.25, 0.5545], ["Sn", "4c", 0.2732, 0.25, 0.8747]], "relaxed_in": "r²SCAN", "before_relaxation": {"source": "a calculated one from the Alexandria database", "space_group": "Pnma", "cell": {"a": 8.418, "b": 4.827, "c": 9.131}, "sites": [["Sr", "4c", 0.0217, 0.25, 0.173], ["Sc", "4c", 0.1287, 0.25, 0.5589], ["Sn", "4c", 0.2777, 0.25, 0.8767]]}}, "notes_on_the_results": {"notes": ["The formation energy is relative to fcc Sr (ferromagnetic in r²SCAN, unlike the real metal; the moments lower that metal by about 8 meV per Sr atom), hcp Sc (ferromagnetic in r²SCAN, unlike the real metal; the moments lower that metal by about 40 meV per Sc atom) and grey Sn."]}, "run_times": {"relaxation_and_ground_state": ["The learned potential PET-MAD, first guess at the structure, which DFT may not use (12 atoms): 14 s on 4 vCPUs (AMD EPYC).", "r²SCAN single point, 2 runs (12 atoms): 13 s (128 k-points, light settings) and 21 s (45 k-points, spin-polarised) on 4 vCPUs (Intel Xeon).", "r²SCAN single point, 13 runs (spin-polarised): from 15 s (12 atoms, 128 k-points, light settings) to 68 s (24 atoms, 128 k-points) on 16 vCPUs (Intel Xeon), summing to 6.4 min.", "r²SCAN relaxation (12 atoms, 108 k-points, spin-polarised, 6 steps): 41 s on 16 vCPUs (Intel Xeon).", "r²SCAN single point, 2 runs (12 atoms, 128 k-points, spin-polarised, light settings): 2.1 to 2.7 min each on 16 vCPUs (Intel Xeon).", "r²SCAN single point with band energies, 2 runs (12 atoms, 256 k-points, spin-polarised): 28 s (bands at 4 k-points) and 42 s (bands at 142 k-points) on 16 vCPUs (Intel Xeon).", "r²SCAN single point with density of states (12 atoms, 54 k-points, 432-point k-mesh for the density of states, spin-polarised): 24 s on 16 vCPUs (Intel Xeon).", "r²SCAN+SOC single point with density of states (12 atoms, 54 k-points, 432-point k-mesh for the density of states): 80 s on 16 vCPUs (Intel Xeon).", "Together these used 4.0 vCPU-hours."]}}